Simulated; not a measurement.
{"guest": "F", "face": "θ-CuAl₂(001)", "about": "F in place of Al, from the face inwards. That bears on whether it gathers at the face of a growing film of CuAl2, or is buried in it. The face was cut from the crystal with a = 6.04, c = 4.87 Å, with Al outermost.", "method": "Plane-wave PAW DFT in VASP 6.6.1, with its usual datasets at 450 eV. rev-vdW-DF2 made the structures, from the proposals of the learned potential PET-MAD. RPBE, BEEF-vdW and r²SCAN+rVV10 are single points on those, with all lengths scaled to each one's own lattice. The face is an ideal one, in a small cell with no other defect, and energies are electronic unless they say otherwise. The slab is Al48Cu20, 11.9 Å thick with its lowest 24 atoms held, in a cell of 0.73 nm² by 25.7 Å. Its k-mesh is 3×3 for structures and 4×4 shifted for energies, which are extrapolated from a Gaussian smearing of 0.2 eV, and have a dipole correction. The slab's runs have no spin, and each state was tested for a magnet from one start in rev-vdW-DF2. Against rev-vdW-DF2's, lengths are +1.1% in RPBE, +0.4% in BEEF-vdW, -1.1% in r²SCAN+rVV10. The guest is counted from HF less ½ H2, in the gas, and the atom that it replaces from solid Al, which needn't be in equilibrium with this compound.", "search": "One Al atom was replaced in each of 3 of its planes. At each site, PET-MAD relaxed 32 starts up to 1.5 Å off the site, and DFT the lowest one or two that stayed within 2.4 Å of it and left the other atoms on theirs. Any structure in which whole planes of the film had slid was set aside, even if lower, since these values are for the unfaulted film. The guest may be lower between the atoms, on top of the face, or where a neighbour has filled the site, none of which is sought here, and nor is any barrier.", "known_errors": ["Our check against measurements, mostly quoted ones, had only lone atoms in pure metals, with no halogen and only two on a lattice site. It added the interstitials' zero-point energies. For the deepest H's energy against the enthalpy of solution in the bulk, in 14 cases (H), rev-vdW-DF2 was off by a mean 0.11 eV (24% of their mean size), and by 21% in the changes between them, which met our mark. The first figure is 42% in RPBE, 52% in BEEF-vdW and 23% in r²SCAN+rVV10. For the face's state against the deepest, beside the enthalpy of segregation, in 15 cases (C, S, Si and H), rev-vdW-DF2 was off by a mean 0.29 eV (23% of their mean size), and by 56% in the changes between them, which missed our mark. The first figure is 25% in RPBE, 25% in BEEF-vdW and 30% in r²SCAN+rVV10. Those on a lattice site were off by 0.70 eV (50%) and 0.75 eV (79%), against measurements that we had marked beforehand as weak.", "In random samples, the differences between a case's states and tops moved by a mean 0.01 eV (1% of their mean size) and at most 0.10 eV, in 174 cases, with two more k-points each way in rev-vdW-DF2. Lone atoms' formation energies then moved by a mean 0.01 eV (1% of their mean size) and at most 0.14 eV, in 171 cases. The Bader charges' grid wasn't tested.", "Our DFT code, a second code with its own datasets, differed on the energies between states and tops by a mean 0.02 eV (1% of their mean size) and at most 0.14 eV, in 122 cases, and in r²SCAN+rVV10 by a mean 0.02 eV (1% of their mean size) and at most 0.15 eV, in 122 cases. It didn't repeat the formation energies.", "On lattice sites, a larger slab moved those differences in rev-vdW-DF2 by a mean 0.11 eV (13% of their mean size) and at most 0.53 eV, in 18 cases, and the formation energies by a mean 0.09 eV (5% of their mean size) and at most 0.59 eV, in 20 cases.", "Between the atoms, a larger slab moved those differences in rev-vdW-DF2 by a mean 0.08 eV (4% of their mean size) and at most 0.37 eV, in 9 cases, and the formation energies by a mean 0.05 eV (4% of their mean size) and at most 0.20 eV, in 9 cases.", "With three times the starts, on the same potential, 1 of 119 states and 1 of 15 tops were new or over 0.05 eV lower."], "sites": [{"site_under_the_outermost_atoms_Å": 0.0, "the_guest_lies": "beside or over the vacancy, rather than in it", "formation_energy_eV": {"rev-vdW-DF2": -1.37, "RPBE": -1.16, "BEEF-vdW": -1.45, "r²SCAN+rVV10": -1.49, "range": "0.33 eV, 24% of their mean size", "signs": "agree"}, "energy_over_that_at_4.7_Å_eV": {"rev-vdW-DF2": -1.61, "RPBE": -1.74, "BEEF-vdW": -1.77, "r²SCAN+rVV10": -1.71, "range": "0.16 eV, 9% of their mean size", "signs": "agree"}, "in_rev-vdW-DF2": {"move_off_the_site_Å": 2.37, "height_over_the_clean_face's_outermost_atoms_Å": 1.21, "nearest_neighbours_Å": {"Al": [1.84, 1.99]}, "bader_charge_e": -0.95, "largest_move_of_a_film_atom_Å": 0.44, "it_and_its_neighbours_Å": "F 0.00 0.00 1.21; Al 1.04 -0.87 -0.04; Al -0.38 1.66 0.18"}}, {"site_under_the_outermost_atoms_Å": 2.3, "the_guest_lies": "beside or over the vacancy, rather than in it", "formation_energy_eV": {"rev-vdW-DF2": 0.15, "RPBE": 0.57, "BEEF-vdW": 0.26, "r²SCAN+rVV10": 0.23, "range": "0.42 eV, 139% of their mean size", "signs": "agree"}, "energy_over_that_at_4.7_Å_eV": {"rev-vdW-DF2": -0.09, "RPBE": -0.01, "BEEF-vdW": -0.06, "r²SCAN+rVV10": 0.0, "range": "0.09 eV, of values near zero", "signs": "too near zero to tell"}, "in_rev-vdW-DF2": {"move_off_the_site_Å": 1.25, "height_over_the_clean_face's_outermost_atoms_Å": -1.76, "nearest_neighbours_Å": {"Al": [1.82, 1.95]}, "bader_charge_e": -1.0, "largest_move_of_a_film_atom_Å": 0.51, "it_and_its_neighbours_Å": "F 0.00 0.00 -1.76; Al 1.71 0.05 -2.39; Al 0.06 -0.99 -0.09"}}, {"site_under_the_outermost_atoms_Å": 4.7, "the_guest_lies": "beside or over the vacancy, rather than in it", "formation_energy_eV": {"rev-vdW-DF2": 0.24, "RPBE": 0.58, "BEEF-vdW": 0.32, "r²SCAN+rVV10": 0.23, "range": "0.35 eV, 102% of their mean size", "signs": "agree"}, "in_rev-vdW-DF2": {"move_off_the_site_Å": 1.96, "height_over_the_clean_face's_outermost_atoms_Å": -6.27, "nearest_neighbours_Å": {"Al": [1.86, 1.86]}, "bader_charge_e": -1.02, "largest_move_of_a_film_atom_Å": 0.37, "it_and_its_neighbours_Å": "F 0.00 0.00 -6.27; Al -0.19 -1.66 -7.07; Al -0.19 1.66 -7.07"}}], "doubts": ["Some of these results are doubtful; see the notes after them."], "notes_on_the_results": {"doubts": ["The state at 0.0 Å isn't the lowest that was found. A structure with the guest over 2.4 Å from the site lies 0.04 eV lower, in rev-vdW-DF2 on the structures' mesh, and such structures weren't sought for themselves."]}, "run_times": ["rev-vdW-DF2 single points on a crystal at several volumes in VASP, 2 runs (1 to 6 atoms): 364 to 532 s each on 16 vCPUs (AMD EPYC).", "RPBE single points on a crystal at several volumes in VASP, 2 runs (1 to 6 atoms): 19 to 125 s each on 16 vCPUs (AMD EPYC).", "BEEF-vdW single points on a crystal at several volumes in VASP, 2 runs (1 to 6 atoms): 347 to 625 s each on 16 vCPUs (AMD EPYC).", "r²SCAN+rVV10 single points on a crystal at several volumes in VASP, 2 runs (1 to 6 atoms): 100 to 693 s each on 16 vCPUs (AMD EPYC).", "a search with the learned potential PET-MAD, 4 runs (68 atoms): 53 to 123 s each on 16 vCPUs (AMD EPYC, Intel Xeon).", "rev-vdW-DF2 relaxation of a slab in VASP, with the learned potential PET-MAD choosing the steps, 9 runs (68 atoms): 552 to 1,088 s each on 16 vCPUs (AMD EPYC, Intel Xeon).", "rev-vdW-DF2 single point on a slab in VASP, with Bader's charges by critic2, 4 runs (68 atoms): 421 to 780 s each on 16 vCPUs (AMD EPYC).", "RPBE, BEEF-vdW and r²SCAN+rVV10 single points on a slab in VASP, 4 runs (68 atoms): 2,288 to 4,336 s each on 16 vCPUs (AMD EPYC, Intel Xeon).", "rev-vdW-DF2 test for spin in VASP, 4 runs (68 atoms): 971 to 2,000 s each on 16 vCPUs (AMD EPYC, Intel Xeon).", "rev-vdW-DF2 relaxation of a molecule, and its single points in four functionals, in VASP, 2 runs (2 atoms): 132 to 278 s each on 16 vCPUs (AMD EPYC, Intel Xeon)."]}